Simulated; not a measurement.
{"material": "amorphous C₆₅Si₁₇N₁₁H₇ at 2.891 g/cm³", "nominal_atomic_percent": {"C": 65.0, "H": 7.0, "N": 11.0, "Si": 17.0}, "how_its_cells_were_made": "Learned potentials (NEPs) cooled 6 melts of about 104 atoms (starting temperature 4000 K) at 8.8 to 35 K/ps, at the stated density. Of several coolings of each, the amorphous one of lowest energy was annealed by the learned potential PET-MAD. The amorphous ones were 6 from NEP89. VASP, in r²SCAN+rVV10 without spin, then relaxed each glass's atoms at 0 K. Springs hindered gas molecules from forming while it was hot. The density is an input. So fast a quench leaves far more dangling bonds than a real film has, and the composition may really crystallise or unmix.", "caution": "Some of these results are doubtful; see the notes after them.", "cell": "Number 4 of 6. One cell's values scatter about the glass's.", "atoms_in_the_cell": {"C": 67, "H": 7, "N": 11, "Si": 18}, "structure": {"method": "A learned potential's quench, last relaxed in r²SCAN+rVV10 by our DFT code.", "cubic_cell_side_angstrom": 9.455, "positions_angstrom": {"C": [[6.04, 8.28, 5.68], [2.37, 0.01, 1.6], [0.4, 6.52, 7.45], [0.64, 5.59, 5.07], [1.65, 7.98, 5.6], [3.5, 1.49, 3.64], [4.49, 5.27, 0.24], [3.12, 0.09, 3.87], [4.99, 6.94, 7.25], [6.38, 3.69, 6.31], [8.46, 2.01, 1.61], [0.34, 8.71, 5.76], [2.4, 8.87, 2.95], [0.54, 1.76, 1.88], [5.13, 3.21, 4.29], [7.98, 1.19, 6.27], [9.33, 9.27, 0.97], [6.4, 9.37, 4.78], [8.66, 5.85, 4.68], [7.47, 1.46, 3.88], [7.32, 8.34, 1.39], [9.14, 8.56, 3.38], [6.0, 0.96, 4.0], [6.99, 6.89, 8.87], [4.41, 6.65, 4.78], [7.88, 7.72, 0.26], [6.79, 8.59, 7.02], [8.37, 3.77, 3.31], [5.78, 6.29, 4.32], [1.02, 0.58, 1.37], [0.42, 3.61, 3.38], [6.65, 7.08, 5.05], [7.92, 6.7, 5.41], [4.93, 7.88, 1.76], [6.19, 7.52, 7.92], [7.9, 3.35, 1.86], [8.03, 5.29, 3.44], [2.71, 2.65, 2.8], [5.84, 4.86, 0.41], [5.47, 4.23, 3.13], [2.95, 4.76, 7.16], [6.38, 3.31, 5.02], [3.9, 3.55, 5.18], [7.82, 0.44, 4.95], [1.15, 4.34, 4.39], [5.27, 4.07, 7.05], [4.9, 1.81, 3.8], [1.79, 6.74, 4.86], [1.18, 2.67, 2.73], [4.64, 7.67, 5.91], [7.72, 3.62, 6.89], [8.41, 2.69, 5.9], [8.02, 1.04, 2.58], [6.35, 5.31, 3.52], [8.98, 9.07, 4.62], [9.21, 8.14, 0.07], [0.72, 6.29, 2.1], [7.18, 0.55, 7.31], [8.37, 9.1, 2.19], [7.68, 2.88, 4.47], [1.54, 4.29, 7.07], [3.16, 6.18, 4.44], [6.95, 5.54, 9.43], [3.41, 4.65, 0.88], [0.76, 5.48, 6.66], [4.03, 4.16, 6.48], [8.89, 5.78, 2.21]], "H": [[3.1, 0.81, 1.63], [4.67, 7.98, 2.81], [5.38, 5.97, 6.89], [8.18, 4.61, 6.98], [7.68, 3.19, 7.88], [5.42, 4.21, 8.09], [5.29, 6.86, 1.62]], "N": [[2.72, 2.33, 8.98], [5.12, 2.15, 0.99], [0.14, 1.91, 8.23], [7.02, 0.98, 8.64], [1.53, 1.71, 5.84], [1.75, 9.28, 7.96], [3.84, 0.84, 6.55], [0.62, 4.38, 0.18], [6.01, 8.83, 1.4], [2.55, 7.01, 9.29], [4.26, 9.39, 9.02]], "Si": [[5.63, 0.64, 0.28], [3.48, 2.83, 1.04], [1.78, 5.52, 0.81], [3.16, 1.93, 5.45], [6.07, 3.47, 1.6], [1.25, 3.2, 8.56], [8.49, 4.75, 0.77], [3.29, 8.86, 5.67], [8.58, 1.23, 9.39], [3.48, 8.31, 0.66], [0.78, 3.2, 5.77], [1.14, 7.74, 8.49], [3.7, 6.07, 8.25], [2.96, 4.38, 3.85], [3.13, 0.84, 8.14], [1.19, 7.56, 3.26], [8.57, 7.66, 6.77], [0.59, 0.72, 6.93]]}}, "density": {"method": "It's an input.", "g_per_cm3": 2.89}, "pressure": {"method": "The static pressure at that density, in r²SCAN+rVV10 by our DFT code.", "known_error": "It was within 1.5 GPa of VASP's in 19 films. It depends on the quench, and isn't a prediction of a deposited film's stress.", "gpa": 9.2}, "thermal_conductivity": {"method": "Calculated by the harmonic theory of Allen and Feldman, in r²SCAN+rVV10 without spin, by our plane-wave PAW DFT code. That relaxed the cell's atoms again at its volume, to 0.003 eV/Å, and found its force constants by perturbation theory, at 500 eV and the k-point (¼, ¼, ¼). They were interpolated to 4×4×4 wavevectors. The long-ranged forces of the Born charges are left out in this cell, where the filled and empty levels at that k-point, which may be a defect's, lie within 0.5 eV, and the levels there are smeared by 0.05 eV. A mode's diffusivity sums its couplings to the others by the heat flux, and we gave that sum's delta function a Gaussian's standard deviation of 2.4 meV, which is four spacings of the lower half of the modes. The modes have Bose–Einstein statistics, and the structure is frozen at every temperature. Anharmonicity, the long free paths of sound waves, any electrons' heat and a film's interfaces are left out.", "known_error": "It failed its check, and can read far too low. For 17 films of silicon nitride, silicon and carbon at room temperature, it gave a median 0.7 of the measured value, and 0.4 to 1.0 for eight in ten. It told them apart no better than one constant does. Hydrogenated silicon came out at a third of the measured value, and a bulk diamond-like carbon at under a tenth. Three carbon films read 0.8 to 1.5 at room temperature, and 0.4 to 0.9 at 100 K.", "cautions": ["Some of these results are doubtful; see the notes after them."], "at_300_k_w_per_m_k": 1.38, "along_x_y_and_z_at_300_k_w_per_m_k": [1.63, 1.34, 1.15], "by_temperature_w_per_m_k": {"100 K": 0.433, "150 K": 0.746, "200 K": 1.01, "250 K": 1.22, "300 K": 1.38, "400 K": 1.59, "500 K": 1.73, "600 K": 1.81}, "notes_on_the_results": {"cautions": ["In this cell, halving or doubling the Gaussian changes the value at 100 K by 21%."]}}, "notes_on_the_results": {"caution": ["Some or all of this glass's cells have partly unmixed, into domains about as wide as a cell. So the values can depend on the cell's size, and needn't be a uniform glass's."]}, "run_times": ["r²SCAN+rVV10 relaxation, perturbation theory and Allen–Feldman sums in our DFT code (103 atoms): 348 s on 16 vCPUs (AMD EPYC)."]}